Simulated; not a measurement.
{"film": "silicon-rich hydrogenated amorphous silicon nitride (SiN:H) with 13% H", "gas": "H₂", "method": "Plane-wave PAW DFT in VASP 6.6.1, at Γ, in fixed periodic cells with one neutral molecule or atom of the gas. The learned potential PET-MAD-S 1.6, with D3, proposed the sites and paths, and chose the optimiser's steps. Any structure here was then relaxed on r²SCAN+rVV10's own forces, with a cutoff of 400 eV and VASP's standard PAW datasets for most non-metals. Those settings also gave the vibrations, and leave multiple bonds such as N₂'s about 1% too long. Energies are single points at those structures, with more accurate datasets and a cutoff of 600 eV, in r²SCAN+rVV10, rev-vdW-DF2, PBE0-D3(BJ) and r²SCAN. The last lacks long-range dispersion, and any of them may prefer another site or path than the first's. Spin is assumed to be absent. Energies have no zero-point or thermal term, unless they say so.", "cells": "The film is modelled by 5 periodic cells, with no surface, which were chosen from 12 for a low energy and a wide gap. Each was built from chosen groups, with no dangling bond, by Wooten, Winer and Weaire's bond switching on our own rough springs, at a chosen 2.6 g/cm³, so its chemistry is assumed, and a deposited film has more defects. The learned potential PET-MAD-S 1.6 then relaxed each, with or without a brief anneal, and kept whichever of 50 or more local disturbances lowered it, and r²SCAN+rVV10 relaxed it to zero stress. This case tried 5 of them, with their atoms relaxed again in VASP.", "check_against_measurements": "This case has no verdict of its own. r²SCAN+rVV10's medians, with zero-point energy, were compared with measurements by marks that were set beforehand. For He, Ne, H₂, O₂, Ar and N₂ in plain, melt-quenched amorphous SiO₂ they're 0.07 eV from silica glass's heats of solution on average, and five bind too strongly. That passes the mark of 0.1 eV, but is 64% of their mean size, so it shows little more than that they're small. SiO₂ of ordinary density that was built by bond switching does the same.", "known_errors": "These are in r²SCAN+rVV10, with percentages of the values' mean size. A case's cells scatter by 0.12 eV (33%) on average, as a standard deviation, so a median of five is itself rough. In cells of 22 films, nearly all of light elements, eight k-points, relaxing at the final settings, or single points in a second code (our DFT code) each moved the value by at most 0.006 eV (under 2%) on average, as did eight copies of the cell with one molecule, in the learned potential. A harder search from another seed found a site more than 0.05 eV lower in 1 of 30 cells, by 0.38 eV (57% of that one).", "film_alone": {"atoms_in_a_cell": {"Si": 52, "N": 56, "H": 16}, "density_g_per_cm3": 2.62, "median_gap_at_Γ_eV": {"r²SCAN+rVV10": 2.65, "rev-vdW-DF2": 2.35, "PBE0-D3(BJ)": 4.08, "r²SCAN": 2.67}}, "definitions": "A cell's energy of solution is that of moving one molecule or atom from the vacuum to the lowest site found in that cell, and is negative where it binds. The gas has to stay whole, with no new covalent bond, though it may bind to a metal's ion, and H₂O, NH₃, HF and H₂ to any cation. The potential relaxed it from dozens of starts in each cell, and r²SCAN+rVV10 from the lowest few of those. A real film also has rare sites that cells so small lack, which could hold the first of a gas more tightly. The gas's vibrations are harmonic, with the film held. One whose force constant is negative or under 0.05 eV/Å² is listed as soft, and is raised to that wherever it's used. The film's strain energy is that of its atoms as they stand, with the gas taken away, minus the relaxed film's. Two of the film's atoms count as bonded up to 0.33 Å beyond their covalent radii's sum, but not a metal to a metal, Si or Ge, nor two cations that only share an edge. A bond is listed as broken or made only if their distance also changes by more than 0.5 Å.", "cells_with_a_value": 5, "free_gas_in_r²SCAN+rVV10": {"bonds_Å": [0.742], "wavenumbers_per_cm": [4400]}, "median_energy_of_solution_eV": {"r²SCAN+rVV10": -0.11, "rev-vdW-DF2": -0.12, "PBE0-D3(BJ)": -0.16, "r²SCAN": -0.01}, "methods_with_dispersion_agree": {"on_the_sign": true, "spread_eV": 0.05, "as_a_percent_of_r²SCAN+rVV10's": 45}, "r²SCAN+rVV10's_median_with_the_gas's_zero-point_energy_eV": -0.04, "by_cell": {"cell 1": {"energy_above_the_free_gas_eV": {"r²SCAN+rVV10": -0.15, "rev-vdW-DF2": -0.16, "PBE0-D3(BJ)": -0.19, "r²SCAN": -0.04}, "r²SCAN+rVV10": {"zero-point_energy_above_the_free_gas's_eV": 0.06, "gas's_wavenumbers_per_cm": ["soft", 170, 200, 250, 270, 4330], "gas's_bonds_Å": [0.748], "nearest_contacts_Å": "H···H 2.65, H···H 2.69, H···N 2.78, H···N 2.80, H···H 2.85, H···H 2.94", "gas's_Bader_charge": -0.01, "from_its_centre_to_the_untouched_film's_nearest_atom_Å": 2.73, "film's_largest_move_Å": "H 0.02", "film's_strain_energy_eV": 0.0, "film's_bonds_changed": "none", "gas's_atoms_from_its_centre_Å": "H 0.10 0.35 0.10; H -0.10 -0.35 -0.10", "film's_atoms_within_4_Å_of_that_centre": "H -1.15 1.54 -1.96; H -1.95 -1.67 1.27; H -1.85 0.65 2.16; H 1.47 1.53 -2.22; N 0.54 -3.05 -0.18; N 1.84 2.54 0.18; N 0.28 -2.12 2.62; Si 1.30 -2.82 1.38; N -2.03 -2.58 -1.08; H -1.04 0.21 -3.29; N 2.70 -1.85 1.14; Si 3.18 1.41 0.44; N 2.85 0.74 1.97; N 0.45 0.58 3.47; N 3.48 0.11 -0.79; Si 1.66 2.80 -1.51; Si -1.37 -2.14 -2.67; Si -1.36 -2.57 2.28; Si -1.22 1.07 3.43; Si -1.07 -3.72 -0.23; Si 3.54 -1.67 -0.37; N -1.47 -0.66 -3.60; Si -1.28 2.99 -2.25; N 0.30 -2.67 -2.92; Si 1.34 -3.34 -1.67"}}, "cell 2": {"energy_above_the_free_gas_eV": {"r²SCAN+rVV10": -0.1, "rev-vdW-DF2": -0.09, "PBE0-D3(BJ)": -0.15, "r²SCAN": 0.02}, "r²SCAN+rVV10": {"zero-point_energy_above_the_free_gas's_eV": 0.1, "gas's_wavenumbers_per_cm": [180, 320, 340, 350, 440, 4310], "gas's_bonds_Å": [0.748], "nearest_contacts_Å": "H···H 2.05, H···H 2.21, H···N 2.46, H···H 2.55, H···H 2.58, H···H 2.63", "gas's_Bader_charge": -0.01, "from_its_centre_to_the_untouched_film's_nearest_atom_Å": 2.18, "film's_largest_move_Å": "H 0.04", "film's_strain_energy_eV": 0.0, "film's_bonds_changed": "none", "gas's_atoms_from_its_centre_Å": "H 0.21 0.28 0.13; H -0.21 -0.28 -0.13", "film's_atoms_within_4_Å_of_that_centre": "H -0.11 0.42 2.15; H -0.25 1.78 -1.43; H 2.59 -0.29 -0.66; H -0.87 -2.13 1.62; N -1.45 -1.78 -1.64; H 2.11 1.93 0.53; H 1.52 -2.06 1.46; N 0.40 2.57 -1.44; N 0.58 0.66 2.86; N 1.47 2.55 1.02; Si -3.28 0.76 0.14; N -2.59 2.31 -0.33; Si -1.09 -1.05 -3.16; Si -3.07 -1.26 -1.16; Si 0.47 3.49 -0.02; N -3.01 0.39 1.83; N 0.61 -0.96 -3.39; N -1.77 0.52 -3.16; Si 1.21 2.26 2.66; Si 3.16 -0.60 -1.99; Si -1.72 -3.22 1.09; Si -1.78 3.39 0.77; N -1.66 2.74 2.39"}}, "cell 3": {"energy_above_the_free_gas_eV": {"r²SCAN+rVV10": -0.11, "rev-vdW-DF2": -0.12, "PBE0-D3(BJ)": -0.16, "r²SCAN": -0.01}, "r²SCAN+rVV10": {"zero-point_energy_above_the_free_gas's_eV": 0.07, "gas's_wavenumbers_per_cm": ["soft", 210, 240, 260, 400, 4310], "gas's_bonds_Å": [0.748], "nearest_contacts_Å": "H···H 2.16, H···H 2.52, H···H 2.53, H···H 2.62, H···N 2.68, H···H 2.99", "gas's_Bader_charge": -0.01, "from_its_centre_to_the_untouched_film's_nearest_atom_Å": 2.24, "film's_largest_move_Å": "H 0.06", "film's_strain_energy_eV": 0.0, "film's_bonds_changed": "none", "gas's_atoms_from_its_centre_Å": "H 0.20 0.00 -0.32; H -0.20 0.00 0.32", "film's_atoms_within_4_Å_of_that_centre": "H -1.46 -0.52 -1.61; H 1.85 -1.89 0.03; H 0.37 2.38 -1.13; H -0.19 2.56 0.87; N -0.85 -0.22 2.91; N -2.33 -0.47 -2.14; H -2.67 -1.65 0.63; N 0.34 2.68 1.74; Si 2.02 2.29 1.58; N -2.59 2.20 -0.91; Si -2.07 1.14 2.74; N -2.89 -1.56 1.62; Si -1.72 -1.75 2.83; Si 1.61 3.15 -1.36; Si 3.07 -2.13 0.86; Si -3.26 2.14 0.78; Si 3.52 0.18 1.86; Si -3.16 1.09 -2.18; N 2.60 3.03 0.07"}}, "cell 4": {"energy_above_the_free_gas_eV": {"r²SCAN+rVV10": 0.02, "rev-vdW-DF2": 0.03, "PBE0-D3(BJ)": -0.05, "r²SCAN": 0.13}, "r²SCAN+rVV10": {"zero-point_energy_above_the_free_gas's_eV": 0.09, "gas's_wavenumbers_per_cm": [120, 230, 300, 320, 510, 4380], "gas's_bonds_Å": [0.744], "nearest_contacts_Å": "H···H 2.10, H···H 2.28, H···H 2.46, H···H 2.52, H···N 2.66, H···N 2.71", "gas's_Bader_charge": -0.02, "from_its_centre_to_the_untouched_film's_nearest_atom_Å": 2.09, "film's_largest_move_Å": "H 0.10", "film's_strain_energy_eV": 0.01, "film's_bonds_changed": "none", "gas's_atoms_from_its_centre_Å": "H 0.01 0.12 -0.35; H -0.01 -0.12 0.35", "film's_atoms_within_4_Å_of_that_centre": "H 1.52 -1.27 -0.78; H -1.94 -0.39 1.53; H -0.52 -2.49 0.71; H 1.45 1.19 1.94; H -2.77 0.45 0.16; N -0.99 1.97 1.78; Si -1.61 2.47 0.21; N -0.39 2.78 -0.94; N 0.28 0.98 -2.86; N -2.73 1.29 -0.43; N -1.97 -0.61 -2.35; Si -1.95 0.67 2.57; Si -0.61 -0.44 -3.37; Si 2.19 2.36 1.43; Si 1.27 3.26 -0.59; Si 2.37 -2.33 -1.35; Si -0.69 2.43 -2.62; Si -2.94 0.77 -2.04; Si -1.48 -3.48 0.14; N 0.23 -1.94 -3.25; N -1.66 -3.21 -1.60"}}, "cell 5": {"energy_above_the_free_gas_eV": {"r²SCAN+rVV10": -0.14, "rev-vdW-DF2": -0.15, "PBE0-D3(BJ)": -0.17, "r²SCAN": -0.02}, "r²SCAN+rVV10": {"zero-point_energy_above_the_free_gas's_eV": 0.06, "gas's_wavenumbers_per_cm": [120, 160, 220, 260, 350, 4320], "gas's_bonds_Å": [0.748], "nearest_contacts_Å": "H···H 2.20, H···H 2.36, H···H 2.71, H···H 2.76, H···N 2.89, H···Si 2.99", "gas's_Bader_charge": -0.01, "from_its_centre_to_the_untouched_film's_nearest_atom_Å": 2.48, "film's_largest_move_Å": "H 0.67", "film's_strain_energy_eV": 0.0, "film's_bonds_changed": "none", "gas's_atoms_from_its_centre_Å": "H -0.10 0.11 -0.34; H 0.10 -0.11 0.34", "film's_atoms_within_4_Å_of_that_centre": "H -0.35 -1.47 2.01; H -1.55 -0.18 -2.18; H 0.62 -1.92 -1.99; N 1.29 2.56 -0.95; H 1.79 -2.05 1.35; H 2.62 -1.16 -1.15; Si -1.20 -2.56 1.46; N -0.17 -3.23 0.15; N 1.39 2.30 2.00; N 3.22 1.02 0.21; Si 0.91 3.24 0.59; Si -0.26 -3.03 -1.60; N -1.50 2.88 -1.18; N -2.53 2.14 1.09; Si -2.60 -1.21 -2.00; Si -0.01 2.89 -2.02; Si -3.17 -1.53 0.28; Si -1.47 3.36 0.46; N 0.08 1.78 -3.28; Si 2.88 1.44 1.94; Si 2.90 2.01 -1.32; H -1.06 0.80 3.55; Si 3.74 -0.51 -0.43; Si 1.43 -3.41 0.93; H -1.99 -1.32 3.18"}}}, "run_times": ["r²SCAN+rVV10 relaxation and vibrations of the free gas, in VASP (2 atoms): 198 s on 16 vCPUs (AMD EPYC).", "single points in r²SCAN+rVV10, then rev-vdW-DF2, then r²SCAN, then PBE0-D3(BJ), in VASP, 16 runs (2 to 126 atoms): 162 to 1,786 s each on 16 vCPUs (AMD EPYC, Intel Xeon).", "r²SCAN+rVV10 relaxation of the film alone, in VASP, 6 runs (124 atoms): 188 to 418 s each on 16 vCPUs (AMD EPYC, Intel Xeon).", "the search for sites and paths with the learned potential PET-MAD-S 1.6, 5 runs (126 atoms): 5,707 to 10,602 s each on 16 vCPUs (AMD EPYC, Intel Xeon).", "r²SCAN+rVV10 relaxation of the gas at a site, in VASP, 17 runs (126 atoms): 144 to 422 s each on 16 vCPUs (AMD EPYC, Intel Xeon).", "r²SCAN+rVV10 search for the saddle at a top, in VASP, 24 runs (126 atoms): 320 to 2,448 s each on 16 vCPUs (AMD EPYC, Intel Xeon).", "r²SCAN+rVV10 relaxations from both sides of the highest top, in VASP, 5 runs (126 atoms): 1,022 to 2,042 s each on 16 vCPUs (AMD EPYC, Intel Xeon).", "single points in r²SCAN+rVV10, in VASP, 10 runs (124 atoms): 213 to 405 s each on 16 vCPUs (AMD EPYC, Intel Xeon).", "r²SCAN+rVV10 vibrations of the gas in the held film, in VASP, 10 runs (126 atoms): 448 to 851 s each on 16 vCPUs (AMD EPYC, Intel Xeon)."]}